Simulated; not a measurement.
{"formula": "Cs2AlF5", "space_group": "Pmn2_1", "property": "electric field gradients and quadrupole couplings", "method": {"name": "r²SCAN", "program": "dft", "known_error": "In our tests on 74 crystals, 83 quadrupole couplings of various elements lay typically 10% from the measured ones, and within 25% four times in five, though small ones can be far off."}, "notes": ["The gradients are for atoms at rest. Vzz is the tensor's principal value of largest size. A coupling is the size of eQVzz/h, for the isotope's tabulated quadrupole moment Q (Stone, IAEA, INDC(NDS)-0833, 2021). A site's number counts its element's sites in the structure's order.", "The remaining notes are on the crystal's structure and ground state.", "The gap of a halide in r²SCAN is typically 25 to 35% too narrow, by our tests."], "caution": "Some of these results are doubtful; see the notes after them.", "values": {"sites": {"Cs1": {"Vzz_1e21_V_per_m2": -2.83, "asymmetry": 0.71, "isotope": "133Cs", "quadrupole_coupling_size_MHz": 0.235, "highest_NQR_line_MHz": 0.048}, "Cs2": {"Vzz_1e21_V_per_m2": -1.98, "asymmetry": 0.43, "isotope": "133Cs", "quadrupole_coupling_size_MHz": 0.164, "highest_NQR_line_MHz": 0.034}, "Cs3": {"Vzz_1e21_V_per_m2": 7.7, "asymmetry": 0.37, "isotope": "133Cs", "quadrupole_coupling_size_MHz": 0.639, "highest_NQR_line_MHz": 0.135}, "Cs4": {"Vzz_1e21_V_per_m2": 9.8, "asymmetry": 0.69, "isotope": "133Cs", "quadrupole_coupling_size_MHz": 0.813, "highest_NQR_line_MHz": 0.165}, "Cs5": {"Vzz_1e21_V_per_m2": -4.97, "asymmetry": 0.93, "isotope": "133Cs", "quadrupole_coupling_size_MHz": 0.412, "highest_NQR_line_MHz": 0.08}, "Cs6": {"Vzz_1e21_V_per_m2": -4.76, "asymmetry": 0.15, "isotope": "133Cs", "quadrupole_coupling_size_MHz": 0.395, "highest_NQR_line_MHz": 0.084}, "Al1": {"Vzz_1e21_V_per_m2": 0.88, "asymmetry": 0.0, "Vzz_axis": "along b", "isotope": "27Al", "quadrupole_coupling_size_MHz": 3.11, "highest_NQR_line_MHz": 0.934}, "Al2": {"Vzz_1e21_V_per_m2": -0.113, "asymmetry": 0.73, "Vzz_axis": "along b", "isotope": "27Al", "quadrupole_coupling_size_MHz": 0.399, "highest_NQR_line_MHz": 0.111}, "Al3": {"Vzz_1e21_V_per_m2": 0.77, "asymmetry": 0.35, "Vzz_axis": "along b", "isotope": "27Al", "quadrupole_coupling_size_MHz": 2.71, "highest_NQR_line_MHz": 0.795}, "F1": {"Vzz_1e21_V_per_m2": 6.34, "asymmetry": 0.24}, "F2": {"Vzz_1e21_V_per_m2": 5.6, "asymmetry": 0.08}, "F3": {"Vzz_1e21_V_per_m2": 5.49, "asymmetry": 0.15}, "F4": {"Vzz_1e21_V_per_m2": 5.99, "asymmetry": 0.05}, "F5": {"Vzz_1e21_V_per_m2": -6.24, "asymmetry": 0.23}, "F6": {"Vzz_1e21_V_per_m2": -6.39, "asymmetry": 0.26}, "F7": {"Vzz_1e21_V_per_m2": 6.12, "asymmetry": 0.2}, "F8": {"Vzz_1e21_V_per_m2": 5.53, "asymmetry": 0.08}, "F9": {"Vzz_1e21_V_per_m2": 6.12, "asymmetry": 0.14}, "F10": {"Vzz_1e21_V_per_m2": 5.56, "asymmetry": 0.14}}}, "structure": {"cell": {"a": 6.323, "b": 12.727, "c": 11.46}, "sites": [["Cs", "2a", 0, 0.0096, 0], ["Cs", "2a", 0, 0.2343, 0.3303], ["Cs", "2a", 0, 0.3537, 0.9554], ["Cs", "2a", 0, 0.5618, 0.682], ["Cs", "2a", 0, 0.6644, 0.0372], ["Cs", "2a", 0, 0.819, 0.3317], ["Al", "2a", 0, 0.0899, 0.6649], ["Al", "2a", 0, 0.5281, 0.3241], ["Al", "2a", 0, 0.8775, 0.6716], ["F", "2a", 0, 0.1574, 0.7973], ["F", "2a", 0, 0.4408, 0.1973], ["F", "2a", 0, 0.6184, 0.4459], ["F", "2a", 0, 0.8122, 0.8059], ["F", "2a", 0, 0.9809, 0.5493], ["F", "4b", 0.1867, 0.9849, 0.7282], ["F", "4b", 0.209, 0.1539, 0.5965], ["F", "4b", 0.2031, 0.6089, 0.2559], ["F", "4b", 0.2101, 0.8105, 0.607], ["F", "4b", 0.2032, 0.4479, 0.3924]], "relaxed_in": "r²SCAN", "starting_structure": "a measured one from the Crystallography Open Database"}, "ground_state": {"method": "r²SCAN", "program": "dft", "energy_above_hull_meV_per_atom": 0, "magnetic_order": "none"}, "notes_on_the_results": {"notes": ["By Löwdin's projections, Al1's p orbital along the axis of Vzz holds 0.36 electrons, and the two across it 0.38 each on average; Al2's p orbital along the axis of Vzz holds 0.39 electrons, and the two across it 0.38 each on average; Al3's p orbital along the axis of Vzz holds 0.37 electrons, and the two across it 0.37 each on average. These counts move charge from anions to cations, so they compare only between sites with like neighbours, and to about 0.03 electron. In our tests an imbalance of under 0.2 electron followed the gradient poorly.", "Where the asymmetry is near 1, Vzz's sign and axis say little."]}, "run_times": {"this_property": ["r²SCAN single point with electric field gradients (48 atoms, 54 k-points): 38 s on 16 vCPUs (AMD EPYC).", "r²SCAN single point (48 atoms, 54 k-points): 40 s on 16 vCPUs (AMD EPYC).", "Together these used 21 vCPU-minutes."]}}